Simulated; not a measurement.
{"formula": "Sr3Mg7In4", "space_group": "C2/m", "property": "plasma frequency and Fermi velocity", "method": {"name": "r²SCAN", "program": "The DFT code and BoltzTraP2 26.3.1", "known_error": "In our tests on 28 metals, its plasma frequencies missed the measured ones by 13% in the median and were mostly too high, most of all in the magnets Fe and FeSn, at 1.7 and 2.6 times the measured."}, "notes": ["BoltzTraP2 interpolated the bands from 1139 irreducible k-points. The sums over the Fermi surface are at 300 K, without spin–orbit coupling. The plasma frequency is Drude's, unscreened. All electrons are taken to have one mean free path λ, which isn't calculated. Correlations that make electrons heavier are left out."], "structure": {"cell": {"a": 17.992, "b": 4.879, "c": 10.969, "beta": 125.91}, "sites": [["Sr", "2a", 0, 0, 0], ["Sr", "4i", 0.3012, 0, 0.2966], ["Mg", "2c", 0, 0, 0.5], ["Mg", "4i", 0.1539, 0, 0.4208], ["Mg", "4i", 0.3259, 0, 0.9834], ["Mg", "4i", 0.4949, 0, 0.6966], ["In", "4i", 0.1193, 0, 0.8343], ["In", "4i", 0.3409, 0, 0.7248]], "relaxed_in": "r²SCAN", "starting_structure": "a calculated one from the Alexandria database"}, "values": {"plasma_frequency_eV": 3.41, "rms_fermi_velocity_1e5_m_per_s": 5.24, "resistivity_times_mean_free_path_1e-16_ohm_m2": 23.3, "lowest_plasma_frequency_eV": 3.11, "highest_plasma_frequency_eV": 3.77, "resistivity_times_mean_free_path_along_best_axis_1e-16_ohm_m2": 18.5, "resistivity_times_mean_free_path_along_worst_axis_1e-16_ohm_m2": 28.3}, "ground_state": {"method": "r²SCAN", "program": "dft", "energy_above_hull_meV_per_atom": 7, "magnetic_order": "none"}, "notes_on_the_results": {"notes": ["The plasma frequency is 3.77 eV along b, 3.31 at 2° from c and 3.11 at 2° from the normal to the bc plane, with a root mean square of 3.41. On their own k-mesh, these sums have 0.45 states per eV and atom at the Fermi level.", "The resistivity times λ is 18.5 × 10⁻¹⁶ Ω m² along b, 25.4 at 14° from c and 28.3 at 14° from the normal to the bc plane, with a harmonic mean of 23.3."]}, "run_times": {"this_property": ["r²SCAN single point with band energies, 7 runs (14 atoms, 135 k-points): from 12 s (bands at 64 k-points) to 54 s (bands at 1,139 k-points) on 16 vCPUs (AMD EPYC), summing to 3.8 min.", "BoltzTraP2, band interpolation and Boltzmann transport, 4 runs (14 atoms, 9 bands): from 3 s (64 irreducible k-points) to 6 s (1,139 irreducible k-points) on 4 vCPUs (AMD EPYC), summing to 16 s.", "Together these used 62 vCPU-minutes."]}}